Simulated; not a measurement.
{"formula": "LiAu4Al", "space_group": "C2/m", "property": "band gap", "method": {"name": "HSE06, without phonons or spin–orbit coupling", "program": "dft", "known_error": "In our tests HSE06 closed several narrow gaps, of up to 0.3 eV, and an optical one of 0.75 eV. A zero can also be false where the real crystal has a lower symmetry."}, "structure": {"cell": {"a": 10.126, "b": 3.173, "c": 6.275, "beta": 107.78}, "sites": [["Li", "2a", 0, 0, 0], ["Au", "4i", 0.3429, 0, 0.1753], ["Au", "4i", 0.3536, 0, 0.6751], ["Al", "2c", 0, 0, 0.5]], "relaxed_in": "r²SCAN", "starting_structure": "a calculated one from the Alexandria database"}, "values": {"band_gap_eV": 0.0, "band_gap_with_spin_orbit_eV": null}, "ground_state": {"method": "r²SCAN", "program": "dft", "energy_above_hull_meV_per_atom": 22, "band_gap_eV": 0.0, "band_gap_with_spin_orbit_eV": 0.0, "magnetic_order": "none"}, "notes_on_the_results": {"notes": ["HSE06 with spin–orbit coupling wasn't run, since so plain a metal would have no gap with it either."]}, "run_times": {"this_property": ["HSE06 single point with band energies (6 atoms, 225 k-points, bands at 7 k-points): 36 s on 16 vCPUs (Intel Xeon)."]}}